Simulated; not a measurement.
{"subject": "A step of wet etching: the Hf–O bond of Hf(OH)₃–OZr(OH)₃, attacked in water by water, with 3 further water molecules", "context": "The cluster is a free molecule that stands for one site of doped or mixed HfO₂, with no lattice to hold it. A metal starts with at most four neighbours here, fewer than it has in many solids, and so may react far more easily than its film. Its levels include its uptake of water, which is taken to be fast, so they aren't like for like with a nonmetal's. It can take up only the case's own few waters, which it shares with any second metal, so it may still have too few. The etchant is met in rinses and every aqueous bath. Clusters and etchants are crossed systematically, so this needn't be a workable etch, and one step's rate isn't a film's etch rate.", "cluster_smiles": "[OH][Zr]([OH])([OH])[O:2][Hf:1]([OH])([OH])[OH]", "etchant_smiles": "[OH2:3]", "numbered_atoms": "1 is the centre, 2 leaves it, and 3 or an atom like it attacks. Protons on N, O, S and halogens are free to move, so the names are of the starting forms.", "total_charge": 0, "method": {"search": "A learned potential (OrbMol-v2), with a correction for the solvent that we fitted to DFT, searched at random for the complexes, intermediates and saddles, with protons passing directly or by way of the other molecules. It kept only paths on which the named etchant breaks the named bond, though a water may bind the centre too, and which leave the cluster's other bonds whole. So an attack by another of the molecules, on another bond or on a capping group may be faster. It also left out structures with a further bridge to a metal, which can be much lower. Most of that search ran on a quicker network that we taught to copy the potential, which then refined the lowest. A second search tried more of the waters on each metal, and other ways of sharing them and their protons, at the minima and saddles of the likelier paths, and a third did so again at those that then seemed to decide the barrier. DFT converged those that seemed clearly lower, and ωB97M-V chose among them. B3LYP-D4 binds each of a metal's ligands about 10 kJ/mol more weakly than ωB97M-V. That, and its liking for H₃O⁺, were then allowed for in choosing those forms, the paths and the side wells. All structures are closed shells, so no path by way of radicals, or of the solid's own electrons and holes, was searched.", "structures_and_vibrations": "B3LYP-D4 in PySCF, in a C-PCM continuum of water with SMD's radii (but at least 2 Å for metals), then converged the lowest candidates, followed each saddle downhill to both its ends by relaxations in short steps, and gave the vibrations, by differences of its forces. Its basis is def2-SVP on H to F, and def2-TZVP on heavier atoms without the main groups' f functions, with diffuse functions on N, chalcogens and halogens. Every structure, vibration and energy here is from DFT or beyond. ", "energies": "Final energies are single points by PySCF, in the def2-TZVPD basis with density fitting, in SMD's continuum of water at 25 °C, with SMD18's radii for Br and I and at least 2 Å for each metal. Elements past Kr have def2's scalar-relativistic core potentials, and there is no other relativity, no spin–orbit coupling and no counterpoise correction. The second continuum is C-PCM, with 1.2 times the van der Waals radii (1.32 Å for H, and at least 2.4 Å for metals) and no surface tensions. The values in a vacuum are on the same structures. There most ions with two or more negative charges don't bind their last electrons, which only the basis holds in. CCSD(T) is a composite estimate of its basis limit in a vacuum, with ωB97M-V's solvation energy added: Hartree–Fock in quadruple zeta, MP2's correlation extrapolated from triple and quadruple zeta (both by PySCF), and Psi4's DLPNO-CCSD(T) less its local MP2 in triple zeta, with its normal cut-offs, but for a tight one on pairs and looser ones on triples. The bases are jun-cc-pV(n+d)Z for H, B to F and Al to Cl, cc-pwCVnZ for the d block, and aug-cc-pwCVnZ less its highest diffuse shell for the heavier p block, with core potentials from Cu on. The d block's outer cores and the heavier p block's d shells are correlated, and other cores are frozen. On 14 small reactions of ours, the local approximation was 0.014 eV (0.6% of their mean size) from canonical CCSD(T) on average, and at most 0.04 eV (3%), and bound every complex a little too weakly.", "charges_and_bond_orders": "Charges, Wiberg's bond orders (both in intrinsic atomic orbitals) and frontier levels are ωB97M-V's in SMD. Atoms are numbered by their lines in that point's own structure, and angles are in degrees.", "free_energies": "A free energy adds to each method's energy the zero-point and thermal terms of a rigid rotor and harmonic oscillator, with Grimme's free-rotor entropy for soft modes, at 1 mol/L. Each state is the lowest arrangement that was found for it, with no symmetry number or entropy of conformers, so values are for one bond. Changes of conformer and of hydrogen bonds, the moves of protons away from an intermediate's centre or within the reactants' and products' complexes, and a metal's uptake of water are all taken to be fast.", "barriers_and_rates": "The barrier is the largest rise in free energy along the path, from the separate reactants, their complex, or any intermediate that is reached before that rise's top. B3LYP-D4, with estimated thermal terms, judges which minima off the path are so reached. But where such a minimum seemed deep enough to raise the barrier, and its way in lay within about 30 kJ/mol of that top, ωB97M-V at 25 °C settles it for all methods. Every method's barrier is along the path that is lowest by ωB97M-V, which needn't be its own lowest. Rates are Eyring's, with no tunnelling or recrossing. The continuum is that of pure water at 25 °C at every temperature, which is a rough stand-in for a hot or concentrated bath, and its own entropy is counted in the energy. Bringing molecules together costs a gas's entropy here, so a barrier from the separate reactants probably grows too fast with temperature, by roughly 15 kJ/mol in 100 K, and these rates give no reliable activation energy."}, "known_errors": "These calculations missed their check against measurements, in every method. On 31 measured rates of molecules in water, ωB97M-V's barriers are 13 kJ/mol (17%) off on average, which is over a hundredfold in rate. It orders 49 of 53 clearly different pairs of molecules' rates rightly, but its differences are about as far off as the measured ones are large. Against 19 etch rates of Si, Ge and their compounds, each taken as one site's barrier, it's 27 kJ/mol (30%) off, and orders only 16 of 21 clear pairs rightly, so it doesn't predict selectivities. Its 22 activation energies are 30 kJ/mol (51%) too low on average. No molecule tested an oxidation, fluoride's attack on Si, or any bond of Si or Ge but Si–O, and nothing tested HfO₂, ZrO₂, a low-k film or any III–V compound but AlN. For metals, ωB97M-V's barriers are 15 kJ/mol (29%) too low on average for eight exchanges on dissolved Al and Ga. Against nine etch rates of metals' oxides they are 44 (54%) too low, and order only 8 of 14 clear pairs rightly. In our own tests, three new searches in place of the one, with an earlier and less thorough way of following them up, moved 102 barriers by 4 kJ/mol (6%) on average, 13 of them by over 10, and by at most 26. Converging and vibrating the structures again in a triple-zeta basis on every atom moved 21 smaller cases' barriers by 1.2 kJ/mol (1.4%) on average, and by at most 4. The forces leave out the grid's response. Adding it, on a finer grid, moved 34 structures' free energies by 0.3 kJ/mol on average (0.4% of a typical barrier), and by at most 3.", "separate_reactants": {"about": "The zero of every level is the cluster alone at 1 mol/L, and the etchant together with its waters at 13.8 mol/L, which is pure water's 55.3 shared among such clusters, each in the continuum. Its metal has taken up no more water there, so the other levels include any that it then binds.", "cluster": {"centre": "Hf6", "centre's_charge": 1.86, "centre's_neighbours": [{"atoms": "Hf6–O5", "group": "O(Zr), which leaves", "length_ang": 1.969, "bond_order": 0.92, "charge": -0.85, "hydrogen_bonds_accepted": 0}, {"atoms": "Hf6–O7", "group": "OH", "length_ang": 2.009, "bond_order": 0.8, "charge": -0.86, "hydrogen_bonds_accepted": 1, "angle_from_the_leaving_atom": 103}, {"atoms": "Hf6–O8", "group": "OH", "length_ang": 1.989, "bond_order": 0.87, "charge": -0.87, "hydrogen_bonds_accepted": 0, "angle_from_the_leaving_atom": 113}, {"atoms": "Hf6–O9", "group": "OH", "length_ang": 1.992, "bond_order": 0.86, "charge": -0.88, "hydrogen_bonds_accepted": 0, "angle_from_the_leaving_atom": 109}], "highest_filled_eV": -10.867, "lowest_empty_eV": 0.49}, "etchant_with_its_waters": {"molecules": "4 H₂O", "highest_filled_eV": -11.552}}, "mechanism": "hydrolysis, in which the metal's uptake of water isn't counted as a step of its own", "lowest_path_found": [{"point": "the reactants' complex", "molecules": "HfZrH₁₄O₁₁", "free_energy_at_25_C_kJ_per_mol": {"ωB97M-V": -101.4, "PBE0-D3(BJ)": -71.1, "r²SCAN-D4": -93.1, "LC-ωPBE-D3(BJ)": -97.6, "ωB97M-V in C-PCM": -145.1}, "energy_without_thermal_terms_by_ωB97M-V_kJ_per_mol": -153.1, "centre": "Hf6", "centre's_charge": 1.72, "centre's_neighbours": [{"atoms": "Hf6–O5", "group": "OH(Zr), which leaves", "length_ang": 2.17, "bond_order": 0.48, "charge": -0.83, "hydrogen_bonds_accepted": 0}, {"atoms": "Hf6–O7", "group": "OH", "length_ang": 2.024, "bond_order": 0.82, "charge": -0.88, "hydrogen_bonds_accepted": 0, "angle_from_the_leaving_atom": 161}, {"atoms": "Hf6–O8", "group": "OH", "length_ang": 2.019, "bond_order": 0.83, "charge": -0.88, "hydrogen_bonds_accepted": 0, "angle_from_the_leaving_atom": 90}, {"atoms": "Hf6–O9", "group": "OH₂", "length_ang": 2.272, "bond_order": 0.35, "charge": -0.74, "hydrogen_bonds_accepted": 0, "angle_from_the_leaving_atom": 81}, {"atoms": "Hf6–O10", "group": "OH", "length_ang": 2.022, "bond_order": 0.81, "charge": -0.88, "hydrogen_bonds_accepted": 0, "angle_from_the_leaving_atom": 98}, {"atoms": "Hf6–O11", "group": "OH₂", "length_ang": 2.278, "bond_order": 0.35, "charge": -0.73, "hydrogen_bonds_accepted": 0, "angle_from_the_leaving_atom": 79}]}, {"point": "saddle 1", "what": "Between the two ends of its descents, Hf6–O5 breaks.", "unstable_mode_per_cm": "74i", "that_mode_mostly_changes": ["O5–Hf6"], "free_energy_at_25_C_kJ_per_mol": {"ωB97M-V": -46.6, "PBE0-D3(BJ)": -23.5, "r²SCAN-D4": -46.1, "LC-ωPBE-D3(BJ)": -43.9, "ωB97M-V in C-PCM": -87.1}, "energy_without_thermal_terms_by_ωB97M-V_kJ_per_mol": -97.7, "centre": "Hf6", "centre's_charge": 1.74, "centre's_neighbours": [{"atoms": "Hf6–O5", "group": "OH(Zr), which leaves", "length_ang": 2.995, "bond_order": 0.09, "charge": -0.84, "hydrogen_bonds_accepted": 0}, {"atoms": "Hf6–O7", "group": "OH", "length_ang": 2.068, "bond_order": 0.68, "charge": -0.91, "hydrogen_bonds_accepted": 1, "angle_from_the_leaving_atom": 62}, {"atoms": "Hf6–O8", "group": "OH", "length_ang": 2.019, "bond_order": 0.82, "charge": -0.88, "hydrogen_bonds_accepted": 0, "angle_from_the_leaving_atom": 82}, {"atoms": "Hf6–O9", "group": "OH", "length_ang": 2.006, "bond_order": 0.86, "charge": -0.87, "hydrogen_bonds_accepted": 0, "angle_from_the_leaving_atom": 172}, {"atoms": "Hf6–O11", "group": "OH", "length_ang": 2.12, "bond_order": 0.57, "charge": -0.86, "hydrogen_bonds_accepted": 1, "angle_from_the_leaving_atom": 86}, {"atoms": "Hf6–O12", "group": "OH", "length_ang": 2.107, "bond_order": 0.59, "charge": -0.86, "hydrogen_bonds_accepted": 1, "angle_from_the_leaving_atom": 78}], "other_imaginary_modes_counted_as_real_per_cm": ["35i"]}, {"point": "the products' complex", "molecules": "HfH₈O₆ + ZrH₆O₅", "free_energy_at_25_C_kJ_per_mol": {"ωB97M-V": -63.5, "PBE0-D3(BJ)": -43.3, "r²SCAN-D4": -60.8, "LC-ωPBE-D3(BJ)": -62.7, "ωB97M-V in C-PCM": -102.2}, "energy_without_thermal_terms_by_ωB97M-V_kJ_per_mol": -113.1, "centre": "Hf6", "centre's_charge": 1.7, "centre's_neighbours": [{"atoms": "Hf6–O5", "group": "OH₂(Zr), which leaves", "length_ang": 4.112, "bond_order": 0, "charge": -0.75, "hydrogen_bonds_accepted": 0}, {"atoms": "Hf6–O4", "group": "OH₂", "length_ang": 2.282, "bond_order": 0.34, "charge": -0.71, "hydrogen_bonds_accepted": 0}, {"atoms": "Hf6–O7", "group": "OH", "length_ang": 2.025, "bond_order": 0.8, "charge": -0.89, "hydrogen_bonds_accepted": 0}, {"atoms": "Hf6–O8", "group": "OH", "length_ang": 2.029, "bond_order": 0.81, "charge": -0.89, "hydrogen_bonds_accepted": 0}, {"atoms": "Hf6–O9", "group": "OH₂", "length_ang": 2.282, "bond_order": 0.34, "charge": -0.72, "hydrogen_bonds_accepted": 0}, {"atoms": "Hf6–O10", "group": "OH", "length_ang": 2.032, "bond_order": 0.79, "charge": -0.9, "hydrogen_bonds_accepted": 0}, {"atoms": "Hf6–O11", "group": "OH", "length_ang": 2.108, "bond_order": 0.59, "charge": -0.86, "hydrogen_bonds_accepted": 1}]}], "barrier": {"at_25_C_kJ_per_mol": {"ωB97M-V": 54.8, "PBE0-D3(BJ)": 47.6, "r²SCAN-D4": 47.0, "LC-ωPBE-D3(BJ)": 53.7, "ωB97M-V in C-PCM": 58.0}, "range_over_the_methods_kJ_per_mol": 11.0, "that_range_as_percent_of_ωB97M-V's_barrier": 20, "by_ωB97M-V_it_runs": "from the reactants' complex to saddle 1", "its_parts_by_ωB97M-V_kJ_per_mol": {"energy_in_a_vacuum": 48.9, "the_continuum": 6.5, "zero_point_energy": -2.6, "thermal_enthalpy": -2.1, "minus_T_times_entropy": 4.1}, "the_same_rise_by_the_structures'_B3LYP-D4_kJ_per_mol": 44.1}, "rates": [{"celsius": 25, "barrier_by_ωB97M-V_kJ_per_mol": 54.8, "log10_of_the_rate_per_second_in_pure_water": {"ωB97M-V": 3.2, "PBE0-D3(BJ)": 4.5, "r²SCAN-D4": 4.6, "LC-ωPBE-D3(BJ)": 3.4, "ωB97M-V in C-PCM": 2.6}}, {"celsius": 80, "barrier_by_ωB97M-V_kJ_per_mol": 56.0, "log10_of_the_rate_per_second_in_pure_water": {"ωB97M-V": 4.6, "PBE0-D3(BJ)": 5.7, "r²SCAN-D4": 5.7, "LC-ωPBE-D3(BJ)": 4.8, "ωB97M-V in C-PCM": 4.1}}, {"celsius": 160, "barrier_by_ωB97M-V_kJ_per_mol": 58.0, "log10_of_the_rate_per_second_in_pure_water": {"ωB97M-V": 6.0, "PBE0-D3(BJ)": 6.8, "r²SCAN-D4": 6.9, "LC-ωPBE-D3(BJ)": 6.1, "ωB97M-V in C-PCM": 5.6}}], "net_reaction": {"about": "That bond's reaction with the neutral reagent, between separate molecules in the continuum with no explicit water, each at 1 mol/L but for water, which is pure. Against eight measured equilibria, ωB97M-V's net reactions are 28 kJ/mol (109%) too favourable for the four in which HF replaces a borate's OH, and 6 (47%) off on average for the rest.", "smiles": "O + [OH][Zr]([OH])([OH])[O][Hf]([OH])([OH])[OH] >> [OH][Hf]([OH])([OH])[OH] + [OH][Zr]([OH])([OH])[OH]", "free_energy_at_25_C_kJ_per_mol": {"ωB97M-V": 3.1, "PBE0-D3(BJ)": 5.5, "r²SCAN-D4": 5.6, "LC-ωPBE-D3(BJ)": 3.0, "CCSD(T)": 12.4, "ωB97M-V in C-PCM": -0.4}, "energy_without_thermal_terms_by_ωB97M-V_kJ_per_mol": 37.7}, "starts_in_the_search": 10980, "series": ["Hf(OH)₃ bound to a metal through O, in which what changes is the group that leaves", "Hf(OH)₃–OZr(OH)₃ with each etchant"], "structures_ang": {"the separate cluster": ["O -1.975 -2.887 -0.229", "Zr -0.403 -1.790 -0.796", "O 0.072 -2.306 -2.667", "O 1.134 -1.965 0.451", "O -0.784 0.139 -0.648", "Hf 0.028 1.601 0.391", "O 1.458 0.674 1.455", "O -1.254 2.484 1.630", "O 0.825 2.914 -0.877", "H -2.356 -2.928 0.660", "H 0.867 -2.047 -3.155", "H 2.236 1.093 1.850", "H 1.419 -1.141 0.905", "H -2.195 2.296 1.750", "H 0.927 3.863 -0.720"], "the reactants' complex": ["O 3.552 0.964 0.851", "Zr 1.912 0.120 0.026", "O 2.872 -0.775 -1.511", "O 1.225 1.826 -0.903", "O -0.025 -0.752 -0.591", "Hf -2.149 -0.314 -0.530", "O -3.894 0.709 -0.439", "O -2.367 -1.056 -2.395", "O -1.571 0.510 1.506", "O -2.743 -1.986 0.440", "O -1.320 1.684 -1.243", "O 2.369 -1.997 0.968", "O 0.914 0.243 1.879", "H 3.640 1.467 1.671", "H 3.243 -1.654 -1.660", "H 1.629 2.691 -0.752", "H -2.789 -2.052 1.403", "H -0.565 0.442 1.736", "H -1.692 -1.530 -2.898", "H 0.137 -1.512 -1.171", "H -1.837 1.426 1.677", "H -1.770 2.495 -0.962", "H -0.319 1.830 -1.119", "H 1.771 -2.297 1.672", "H 2.497 -2.757 0.377", "H 1.333 0.643 2.653", "H -4.050 1.630 -0.684"], "saddle 1": ["O 2.075 -0.735 -2.601", "Zr 0.653 0.385 -1.746", "O -0.382 1.846 -0.389", "O -0.255 1.059 -3.377", "O -0.619 -1.005 -1.091", "Hf -1.344 -1.164 1.810", "O -0.295 -2.748 0.993", "O -3.082 -1.839 1.035", "O -1.700 -1.524 3.751", "O 2.017 2.295 -1.942", "O 0.538 -0.258 2.170", "O -1.903 0.813 1.344", "O 1.920 0.247 0.119", "H 2.827 -1.193 -2.203", "H 0.108 2.585 0.000", "H -0.411 1.870 -3.877", "H -0.362 -1.825 -0.616", "H -3.747 -1.589 0.384", "H -2.556 -1.861 4.051", "H 2.815 2.324 -1.389", "H 2.303 2.538 -2.838", "H 1.384 0.030 0.987", "H 0.533 0.558 2.691", "H -2.824 0.935 1.073", "H -1.012 1.459 0.342", "H 2.680 -0.353 0.088", "H 0.637 -2.852 1.231"], "the products' complex": ["O 2.564 3.034 1.120", "Zr 1.740 1.301 1.493", "O 2.601 1.026 3.295", "O 0.255 0.188 -1.808", "O 0.815 -0.733 1.857", "Hf -1.572 -1.137 -1.467", "O -3.333 -1.927 -0.856", "O -2.384 0.097 -2.858", "O -1.927 0.377 0.203", "O -1.008 -2.545 -2.819", "O -0.269 -1.988 -0.044", "O -0.215 1.900 1.435", "O 2.340 0.316 -0.200", "H 2.917 3.889 0.855", "H 2.533 0.187 3.773", "H 1.061 0.221 -1.205", "H -0.553 -3.359 -2.562", "H -2.020 0.791 -3.421", "H 0.359 -1.259 1.083", "H 0.263 -0.848 2.645", "H -2.618 0.166 0.848", "H 0.323 -2.700 -0.324", "H 0.151 1.067 -2.201", "H -0.420 2.840 1.323", "H -1.254 0.970 0.673", "H 3.079 0.678 -0.711", "H -3.427 -2.556 -0.128"]}, "run_times": ["search by a learned potential (OrbMol-v2) plus a model of solvation (27 atoms): 656 s on 32 vCPUs (AMD EPYC).", "convergence of saddles, with the descents to their ends, by B3LYP-D4 in C-PCM water, in PySCF, 2 runs (27 atoms): 765 to 1,051 s each on 16 vCPUs (AMD EPYC, Intel Xeon).", "relaxation of the lowest candidates by B3LYP-D4 in C-PCM water, in PySCF, 5 runs (27 atoms): 210 to 875 s each on 16 vCPUs (AMD EPYC, Intel Xeon).", "search by a learned potential (OrbMol-v2) plus a model of solvation, 5 runs (12 to 27 atoms): 147 to 719 s each on 16 vCPUs (AMD EPYC).", "vibrations by B3LYP-D4 in C-PCM water, in PySCF, 3 runs (27 atoms): 687 to 1,017 s each on 32 vCPUs (AMD EPYC).", "def2-TZVPD single points in PySCF, in four functionals in SMD water, and in ωB97M-V also in C-PCM and a vacuum, 6 runs (27 atoms): 712 to 1,117 s each on 8 vCPUs (AMD EPYC, Intel Xeon).", "relaxation of the lowest candidates by B3LYP-D4 in C-PCM water, in PySCF (15 atoms): 397 s on 8 vCPUs (AMD EPYC).", "vibrations by B3LYP-D4 in C-PCM water, in PySCF (15 atoms): 376 s on 16 vCPUs (Intel Xeon).", "relaxation of the lowest candidates by B3LYP-D4 in C-PCM water, in PySCF, 4 runs (3 to 12 atoms): 17 to 189 s each on 4 vCPUs (AMD EPYC).", "vibrations by B3LYP-D4 in C-PCM water, in PySCF, 4 runs (3 to 12 atoms): 7 to 235 s each on 4 vCPUs (AMD EPYC, Intel Xeon).", "search by a learned potential (OrbMol-v2) plus a model of solvation, 3 runs (3 to 9 atoms): 10 to 290 s each on 4 vCPUs (AMD EPYC).", "def2-TZVPD single points in PySCF, in four functionals in SMD water, and in ωB97M-V also in C-PCM and a vacuum, 5 runs (3 to 15 atoms): 18 to 640 s each on 4 vCPUs (AMD EPYC)."]}